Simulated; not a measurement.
{"formula": "Ni9SnSb2", "space_group": "P4/mmm", "property": "Mössbauer parameters", "of": {"nucleus": "119Sn"}, "method": {"name": "r²SCAN", "program": "dft", "known_error": "In our tests its isomer shifts missed 27 measured ones by 0.12 mm/s on average, and its splittings were typically a quarter off, and too large for tin(II)."}, "notes": ["The parameters are for atoms at rest. Velocities are for the γ ray of 23.87 keV. The splitting has the sign of eQVzz, for the excited level's tabulated quadrupole moment Q of −132 mb (Stone, IAEA, INDC(NDS)-0833, 2021).", "The isomer shift is against CaSnO₃ or SnO₂, from the density at the nucleus by a straight line that is fitted to the measured shifts of 27 sites. How well it ranks similar crystals hasn't been tested.", "Spin–orbit coupling is left out, which can move the gradients at and beside Sn and Sb. In our tests it moved some heavy elements' by next to nothing, and Bi's in Bi₂Se₃ by over half."], "values": {"sites": {"Sn": {"isomer_shift_mm_per_s": 1.38, "quadrupole_splitting_mm_per_s": 0.03, "Vzz_1e21_V_per_m2": -0.31, "asymmetry": 0, "Vzz_axis": "along c"}}}, "structure": {"cell": {"a": 3.691, "c": 11.057}, "sites": [["Ni", "1a", 0, 0, 0], ["Ni", "2e", 0, 0.5, 0.5], ["Ni", "2g", 0, 0, 0.335], ["Ni", "4i", 0, 0.5, 0.168], ["Sn", "1c", 0.5, 0.5, 0], ["Sb", "2h", 0.5, 0.5, 0.3327]], "relaxed_in": "r²SCAN", "starting_structure": "a calculated one from the Alexandria database"}, "ground_state": {"method": "r²SCAN", "program": "dft", "energy_above_hull_meV_per_atom": 22, "magnetic_order": "none"}, "notes_on_the_results": {"notes": ["By Löwdin's projections, Sn's valence shell holds 1.47 s and 3.05 p electrons, of which the p orbital along the axis of Vzz holds 1.03 electrons, and the two across it 1.01 each on average. These counts move charge from anions to cations, so they compare only between sites with like neighbours, and to about 0.03 electron. In our tests an imbalance of under 0.2 electron followed the gradient poorly. In a few test crystals an s electron was worth about +3.6 mm/s of shift, and a p electron −0.4."]}, "run_times": {"this_property": ["r²SCAN single point with electric field gradients (12 atoms, 1,152 k-points): 24 s on 16 vCPUs (AMD EPYC).", "r²SCAN single point with electric field gradients (12 atoms, 588 k-points): 36 s on 4 vCPUs (AMD EPYC).", "r²SCAN single point (12 atoms, 588 k-points): 59 s on 4 vCPUs (AMD EPYC).", "Together these used 13 vCPU-minutes."]}}